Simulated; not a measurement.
{"formula": "VCr3", "space_group": "Cmcm", "property": "relaxed structure and formation energy", "method": {"name": "r²SCAN", "program": "dft", "known_error": "On magnetic metals in our tests, it missed measured formation enthalpies by 0.08 eV per atom and volumes by 2% on average. Its competing phases and elements may have used any of our builds. Put on one zero, their energies agreed within 0.13 meV per atom in nine of ten, but about one magnetic run in fifty ended in another state."}, "notes": ["A learned potential took the relaxation's first steps, and DFT finished it. No distortion of lower symmetry was looked for, except any that an order of spins or orbitals brings, so the crystal may be unstable against one.", "The hull is built from a list of measured and predicted phases of these elements, in the same method. Most of those were relaxed by a learned potential and then loosely by DFT, which in a few left the potential's cell as it was.", "In our tests the cohesive energies of 22 transition metals missed by 0.4 eV per atom on average, and a compound carries its elements' errors in proportion.", "The states at the Fermi level are averaged over about 0.1 eV.", "A label such as Cr1 counts that element's sites, in the structure's order.", "The formation energy is relative to bcc V and antiferromagnetic bcc Cr.", "r²SCAN puts the magnetic metals Cr, Fe and Co too low in energy beside many of their compounds, so one that has been made can seem unstable, most of all where that element is among its competing phases. In our tests, the formation energies of CoSb, Co₂P, Zr₂Co, HfCo₂, FeGe, FeSi and Cr₃Si lay about 0.1 to 0.2 eV per atom above measured ones, but those of Pt's alloys with Cr or Fe (CrPt₃, FePt, FePt₃ and Fe₃Pt) lay about as far below.", "r²SCAN can give a metal moments that are too large, or that the real one lacks, and can choose the wrong order."], "values": {"formation_energy_eV_per_atom": 0.027, "energy_above_hull_meV_per_atom": 27, "cohesive_energy_eV_per_atom": 3.76, "band_gap_eV": 0.0, "states_at_fermi_level_per_eV_per_atom": 0.57, "unenhanced_sommerfeld_coefficient_mJ_per_K2_per_mol_of_atoms": 1.33, "density_g_per_cm3": 6.67, "volume_Å3_per_atom": 12.87, "magnetic_order": "ferrimagnetic", "kind_of_order_is_decided_in_this_method": true, "net_moment_μB_per_formula_unit": 0.54, "dimensions_of_bonding": 3, "is_polar": false, "nearest_neighbours_Å": {"V–Cr": 2.54, "Cr–Cr": 2.55}, "neighbours": {"V": "12 Cr (8 at 2.54 to 2.57 and 4 at 2.96 Å) and 2 V at 2.92 Å", "Cr1": "10 Cr (6 at 2.55, 2 at 2.56 and 2 at 2.95 Å) and 4 V at 2.96 Å", "Cr2": "4 V (1 at 2.54, 2 at 2.56 and 1 at 2.57 Å) and 10 Cr (4 at 2.55 to 2.56 and 6 at 2.95 to 2.97 Å)"}, "lowest_mixture_of_other_formulas": [{"formula": "Cr", "share_of_atoms": 0.75}, {"formula": "V", "share_of_atoms": 0.25}], "energy_above_that_mixture_meV_per_atom": 27}, "structure": {"cell": {"a": 5.925, "b": 8.338, "c": 4.168}, "sites": [["V", "4c", 0, 0.1224, 0.25], ["Cr", "4c", 0, 0.6251, 0.25], ["Cr", "8g", 0.2491, 0.375, 0.25]], "relaxed_in": "r²SCAN", "before_relaxation": {"source": "a calculated one from the Open Quantum Materials Database", "space_group": "Cmcm", "cell": {"a": 5.715, "b": 8.083, "c": 4.051}, "sites": [["V", "4c", 0, 0.1252, 0.25], ["Cr", "4c", 0, 0.6247, 0.25], ["Cr", "8g", 0.2479, 0.375, 0.25]]}}, "notes_on_the_results": {"notes": ["Another structure of this formula, one from the Materials Project in space group Fm-3m, lies 10 meV per atom above the crystal."]}, "run_times": {"relaxation_and_ground_state": ["The learned potential PET-OMat, first guess at the structure, which DFT may not use (8 atoms): 8 s on 4 vCPUs (AMD EPYC).", "r²SCAN single point, 10 runs (8 atoms, spin-polarised): from 37 s (90 k-points) to 3.0 min (480 k-points, light settings) on 4 vCPUs (AMD EPYC), summing to 21 min.", "r²SCAN single point, 12 runs (spin-polarised, light settings): from 33 s (16 atoms, 240 k-points) to 2.1 min (16 atoms, 256 k-points) on 16 vCPUs (AMD EPYC), summing to 14 min.", "r²SCAN relaxation, 6 runs: from 10 s (8 atoms, 420 k-points, 5 steps) to 42 s (16 atoms, 216 k-points, spin-polarised, 9 steps) on 16 vCPUs (AMD EPYC), summing to 1.9 min.", "r²SCAN single point, 14 runs (8 atoms): from 9 s (480 k-points, light settings) to 42 s (420 k-points, spin-polarised, light settings) on 4 vCPUs (AMD EPYC), summing to 5.9 min.", "r²SCAN single point, 8 runs (spin-polarised): from 10 s (16 atoms, 210 k-points, light settings) to 21 s (16 atoms, 240 k-points, light settings) on 16 vCPUs (AMD EPYC), summing to 2.0 min.", "r²SCAN single point with band energies (8 atoms, 864 k-points, bands at 346 k-points, spin-polarised): 24 s on 16 vCPUs (AMD EPYC).", "Together these used 6.6 vCPU-hours."]}}